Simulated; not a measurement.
{"property": "core-level binding energies and their shifts (XPS)", "surface": "bare W(110)", "species": "Si(nPr)Cl3 (trichloro(propyl)silane), adsorbed whole. 2 of its Cl are each bonded to 1 W of the surface.", "structure_from": "r²SCAN+rVV10 in our DFT code relaxed it, after a search with a learned potential. It's the lowest structure found in which the adsorbate stays whole, but the search also met a lower product of a reaction. In that functional it lies at -1.00 eV from the clean slab and the free adsorbate.", "series": ["Core levels after adsorption of Si(nPr)Cl3 on the close-packed faces of bare metals, changing the metal", "Core levels after adsorption of Si(nPr)Cl3 on the metals, nitrides and oxides that meet in selective deposition, changing the surface"], "slab": "The slab was cut from the bulk crystal, with 4 atomic layers. The lowest 2 are held at the bulk's places. Here its cell has 64 W, Si, 3 C, 7 H and 3 Cl in all, on 1.13 nm², which makes 0.88 of the added species per nm².", "definition": "A binding energy is the energy that takes one electron out of that atom's core shell, with the other electrons relaxed and the nuclei held, as in the main line of an X-ray photoelectron spectrum (XPS). It counts from the Fermi level. For a shift from a gas, the clean face's work function is added. A shift is this line less the other, so that a positive one is a higher binding energy. Its initial-state part is the change in the depth of the shell's Kohn–Sham level without a hole, and its final-state part is the rest, which is negative where the hole is better screened. Satellites, multiplets and vibrations are left out.", "method": "Plane-wave PAW DFT in VASP 6.6.1, in r²SCAN, RPBE and PBEsol, all on that one structure, with a cutoff of 450 eV, real-space projectors, Gaussian smearing of 0.15 eV, a Γ-centred 3×3 mesh, and the Coulomb kernel cut off across the vacuum. The PAW files are W_sv_GW, Si_GW, C, H and Cl_GW. Each energy is the difference of two self-consistent total energies, with and without the hole (ΔSCF). The hole is spherical and has no spin, and the rest of the core is frozen. The runs have no spin. The electron goes to the Fermi level. Our own classical correction, for a charge and its mirror image with the calculated dipole, takes out the repulsion of the hole's periodic images. Charges are Bader's, from critic2, and count the hole's own. They're only a rough guide to a shift, since a hole makes its atom's basin swell, and the border between two atoms of one element moves easily. So a species' gain of Bader electrons overstates what the hole draws from the slab, most of all where its atom is bonded to the surface. A bond here is a distance within about 0.4 Å of the sum of two covalent radii.", "scale": "The calculation gives only differences, so each functional is made to match one measured line of each element, which no shift depends on: Si 2p3/2 at 107.1 eV in SiH4 gas (our estimate from the 107.3 eV that Ozaki et al., 2016 give for Si 2p, which we take for the doublet's centre); Cl 2p3/2 at 207.39 eV in HCl gas (as given by Beach, 1985); C 1s at 290.84 eV in CH4 gas (as given by Wang and Chong, 2025); W 4f7/2 at 31.4 eV from the Fermi level in tungsten (as given by the X-Ray Data Booklet).", "known_errors": "Our lab check was on faces of metals, clean and with atoms or small molecules. r²SCAN missed 19 measured shifts of the substrate's own top atoms by 0.07 eV on average, or 20% of their mean size (RPBE by 0.06 eV and PBEsol by 0.06 eV), and by 0.1 at most, and had the right sign in 15 of the 15 of 0.2 eV or more. It missed 34 binding energies by 0.20 eV on average, or 0.05% (RPBE by 0.26 eV and PBEsol by 0.27 eV), and by 0.7 at most. In a change of those from one species or surface to another it missed by 0.29 eV, or 23% of the changes' mean size. That met our own marks. It had no case like this one, with such a species on this sort of substrate, so these values' errors may be larger. On the molecules by which we chose the PAW files, r²SCAN's shifts differed on average from those of all-electron PySCF, whose whole core relaxes, by 0.18 eV for Si (7%; 6 molecules; 0.11 eV in the final-state part alone), 0.09 eV for Cl (3%; 7 molecules; 0.03 eV in the final-state part alone), 0.05 eV for C (1%; 10 molecules; 0.03 eV in the final-state part alone) and 0.07 eV for W (1%; 4 molecules; 0.03 eV in the final-state part alone). In tests on Al, Cu or Ru, a line moved by 0.02 eV on average and 0.07 at most with the holes twice as far apart, at the same coverage (6 holes, in PBEsol); by 0.01 eV on average and 0.02 at most with a finer k-mesh (6 holes, in PBEsol); by 0.04 eV on average and 0.14 at most with a cutoff of 600 eV and exact projectors (6 holes, in r²SCAN). At the top of a tall species the holes' distance moved one by 0.11 eV. No thicker slab of a metal was tested. No shift of a surface species from a free molecule was checked against measurements, and such a one also has the error of the face's vacuum level. The lines are for this coverage, and include the field of the species in the other cells. In three PBEsol tests outside metals, a quarter of the coverage moved a line by 0.14 to 0.37 eV, or 14 to 27% of the species' change to the vacuum level. A line also depends on its structure: bonds 0.02 Å shorter moved one molecule's Hf 4f by 0.22 eV.", "substrate": {"about": "Its own lines are of a hole in a supercell of 64 atoms of the bulk crystal, at the slab's calculated lattice. The scales' crystals have lattices of their own, so even a pure metal's line can differ a little from the one that sets its scale.", "binding_energy_eV": {"W 4f7/2": {"r²SCAN": 31.39, "RPBE": 31.39, "PBEsol": 31.39}}, "clean_face's_work_function_eV": {"r²SCAN": 4.92, "RPBE": 4.68, "PBEsol": 4.92}, "work_function_with_the_species_in_r²SCAN_eV": 4.0}, "lines": [{"line": "Si 2p3/2", "atom": "Si1", "which_is": "Si in Si(nPr)Cl3, bonded to C and 3 Cl", "atoms_like_it_with_itself": 1, "bond_lengths_ang": {"C": [1.84], "Cl": [2.04, 2.08, 2.08]}, "height_over_the_clean_face's_outermost_heavy_atom_ang": 3.7, "binding_energy_eV": {"r²SCAN": 102.82, "RPBE": 102.6, "PBEsol": 102.57}, "shifts": [{"from": "free Si(nPr)Cl3's Si bonded to C and 3 Cl", "eV": {"r²SCAN": -1.16, "RPBE": -1.39, "PBEsol": -1.28}, "initial-state_part_in_r²SCAN_eV": 1.34, "final-state_part_in_r²SCAN_eV": -2.5}], "in_r²SCAN": {"bader_charge_without_and_with_the_hole_e": [2.79, 1.79], "species'_gain_of_bader_electrons_with_the_hole": 0.78, "correction_for_the_hole's_images_already_included_eV": -0.01}}, {"line": "Cl 2p3/2", "atom": "Cl2", "which_is": "Cl in Si(nPr)Cl3, bonded to Si, and to W of the surface", "atoms_like_it_with_itself": 2, "bond_lengths_ang": {"Si": [2.08], "surface W": [2.75]}, "height_over_the_clean_face's_outermost_heavy_atom_ang": 2.8, "binding_energy_eV": {"r²SCAN": 200.51, "RPBE": 200.44, "PBEsol": 200.4}, "shifts": [{"from": "free Si(nPr)Cl3's Cl bonded to Si", "eV": {"r²SCAN": -0.72, "RPBE": -0.92, "PBEsol": -0.81}, "initial-state_part_in_r²SCAN_eV": 1.8, "final-state_part_in_r²SCAN_eV": -2.52}], "in_r²SCAN": {"bader_charge_without_and_with_the_hole_e": [-0.76, -0.16], "species'_gain_of_bader_electrons_with_the_hole": 0.47, "correction_for_the_hole's_images_already_included_eV": -0.02}}, {"line": "C 1s", "atom": "C3", "which_is": "C in Si(nPr)Cl3, bonded to 2 H, C and Si", "atoms_like_it_with_itself": 1, "bond_lengths_ang": {"H": [1.1, 1.1], "C": [1.53], "Si": [1.84]}, "height_over_the_clean_face's_outermost_heavy_atom_ang": 3.6, "binding_energy_eV": {"r²SCAN": 284.72, "RPBE": 284.73, "PBEsol": 284.7}, "shifts": [{"from": "free Si(nPr)Cl3's C bonded to 2 H, C and Si", "eV": {"r²SCAN": -0.97, "RPBE": -1.15, "PBEsol": -1.08}, "initial-state_part_in_r²SCAN_eV": 1.1, "final-state_part_in_r²SCAN_eV": -2.07}], "in_r²SCAN": {"bader_charge_without_and_with_the_hole_e": [-0.78, -1.45], "species'_gain_of_bader_electrons_with_the_hole": 0.44, "correction_for_the_hole's_images_already_included_eV": -0.06}}, {"line": "Cl 2p3/2", "atom": "Cl4", "which_is": "Cl in Si(nPr)Cl3, bonded to Si", "atoms_like_it_with_itself": 1, "bond_lengths_ang": {"Si": [2.04]}, "height_over_the_clean_face's_outermost_heavy_atom_ang": 5.6, "doubt": "The hole draws much of an electron from the slab, although it lies over 4 Å above the surface. That state may be weak in a spectrum, whose main line would then lie higher.", "binding_energy_eV": {"r²SCAN": 200.72, "RPBE": 200.6, "PBEsol": 200.51}, "shifts": [{"from": "free Si(nPr)Cl3's Cl bonded to Si", "eV": {"r²SCAN": -0.51, "RPBE": -0.76, "PBEsol": -0.7}, "initial-state_part_in_r²SCAN_eV": 1.27, "final-state_part_in_r²SCAN_eV": -1.78}], "in_r²SCAN": {"bader_charge_without_and_with_the_hole_e": [-0.74, -0.09], "species'_gain_of_bader_electrons_with_the_hole": 0.64, "correction_for_the_hole's_images_already_included_eV": -0.15}}, {"line": "C 1s", "atom": "C5", "which_is": "C in Si(nPr)Cl3, bonded to 2 H and 2 C", "atoms_like_it_with_itself": 1, "bond_lengths_ang": {"H": [1.09, 1.1], "C": [1.52, 1.53]}, "height_over_the_clean_face's_outermost_heavy_atom_ang": 3.9, "binding_energy_eV": {"r²SCAN": 285.22, "RPBE": 285.23, "PBEsol": 285.15}, "shifts": [{"from": "free Si(nPr)Cl3's C bonded to 2 H and 2 C", "eV": {"r²SCAN": -0.88, "RPBE": -1.03, "PBEsol": -0.99}, "initial-state_part_in_r²SCAN_eV": 0.91, "final-state_part_in_r²SCAN_eV": -1.79}], "in_r²SCAN": {"bader_charge_without_and_with_the_hole_e": [0.06, -1.06], "species'_gain_of_bader_electrons_with_the_hole": 0.37, "correction_for_the_hole's_images_already_included_eV": -0.1}}, {"line": "C 1s", "atom": "C6", "which_is": "C in Si(nPr)Cl3, bonded to 3 H and C", "atoms_like_it_with_itself": 1, "bond_lengths_ang": {"H": [1.09, 1.09, 1.1], "C": [1.52]}, "height_over_the_clean_face's_outermost_heavy_atom_ang": 3.9, "binding_energy_eV": {"r²SCAN": 284.75, "RPBE": 284.79, "PBEsol": 284.67}, "shifts": [{"from": "free Si(nPr)Cl3's C bonded to 3 H and C", "eV": {"r²SCAN": -1.11, "RPBE": -1.26, "PBEsol": -1.22}, "initial-state_part_in_r²SCAN_eV": 0.73, "final-state_part_in_r²SCAN_eV": -1.84}], "in_r²SCAN": {"bader_charge_without_and_with_the_hole_e": [0.01, -1.12], "species'_gain_of_bader_electrons_with_the_hole": 0.35, "correction_for_the_hole's_images_already_included_eV": -0.11}}, {"line": "W 4f7/2", "atom": "W7", "which_is": "surface W bonded to 10 W, and to Cl of the species", "atoms_like_it_with_itself": 2, "bond_lengths_ang": {"W": "2.72 to 3.17", "species Cl": [2.75]}, "height_over_the_clean_face's_outermost_heavy_atom_ang": 0.1, "binding_energy_eV": {"r²SCAN": 31.22, "RPBE": 31.24, "PBEsol": 31.25}, "shifts": [{"from": "the substrate's own line", "eV": {"r²SCAN": -0.17, "RPBE": -0.15, "PBEsol": -0.14}, "initial-state_part_in_r²SCAN_eV": 0.0, "final-state_part_in_r²SCAN_eV": -0.17}], "in_r²SCAN": {"bader_charge_without_and_with_the_hole_e": [0.06, -0.51], "correction_for_the_hole's_images_already_included_eV": 0.0}}], "agreement_of_the_functionals": {"shifts_whose_sign_they_agree_on": 7, "shifts_whose_sign_they_disagree_on": 0, "their_mean_span": "0.17 eV, or 21% of the shifts' mean size"}, "clean_face's_top_atoms'_binding_energies_in_r²SCAN_eV": ["W bonded to 10 W, 0.0 Å deep: 31.16", "W bonded to 14 W, 2.2 Å deep: 31.40"], "structure": {"about": "In Å, with z along the outward normal. The atoms with lines are numbered, and the rest of the species and the slab's nearest atoms follow.", "cell_ang": [[10.951, 0.0, 0.0], [-3.65, 10.325, 0.0], [0.0, 0.0, 23.0]], "atoms": ["Si1 0.00 0.00 0.00", "Cl2 0.40 1.85 -0.87", "C3 1.42 -1.16 -0.08", "Cl4 -0.54 0.38 1.93", "C5 1.06 -2.61 0.24", "C6 2.29 -3.51 0.26", "W7 0.43 1.70 -3.61", "H 2.99 -3.19 1.04", "H 2.82 -3.47 -0.70", "H 2.02 -4.55 0.44", "H 0.36 -2.98 -0.52", "H 0.53 -2.67 1.20", "H 1.90 -1.10 -1.07", "H 2.17 -0.78 0.63", "Cl -1.70 -0.78 -0.91", "W 1.35 -0.90 -3.69", "W 1.34 2.98 -5.83", "W -1.40 -0.89 -3.61", "W -0.48 0.40 -5.83", "W -0.48 4.29 -3.68", "W 3.18 1.70 -3.68", "W -2.33 1.71 -3.70", "W -1.40 6.85 -3.67", "W -1.39 2.98 -5.83", "W 2.25 0.41 -5.83", "W 2.26 4.28 -3.67", "W -4.13 6.84 -3.68", "W 4.08 -0.89 -3.67"]}, "run_times": ["the ground state of a slab in VASP, in PBEsol and then RPBE and then r²SCAN (78 atoms): 4,854 s on 16 vCPUs (AMD EPYC).", "a core hole of a slab in VASP, in PBEsol and then RPBE and then r²SCAN, 7 runs (78 atoms): 4,460 to 7,632 s each on 16 vCPUs (AMD EPYC, Intel Xeon)."]}